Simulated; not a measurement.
{"formula": "ZnSc6Se3S2", "space_group": "C2/m", "property": "Bader charges", "method": {"name": "r²SCAN, with Bader's analysis of the density", "program": "our DFT code", "known_error": "In our tests on over 100 crystals, our DFT code's and VASP's mean charges of an element differed by 0.01 e in the median, and by about 0.3 e at most, in perchlorates, where our DFT code's match a calculation with all the electrons."}, "notes": ["A Bader charge is not an oxidation state: in a salt it's usually smaller, and in an alloy it also counts how the atoms share the space.", "Our own script averages the atoms' charges, and gives any maximum of the density on a bond between two like atoms of a non-metal or metalloid to those atoms.", "Electrons between the atoms, as in an electride, count as an atom's unless the density has a maximum there."], "structure": {"cell": {"a": 6.571, "b": 11.369, "c": 6.63, "beta": 109.25}, "sites": [["Zn", "2a", 0, 0, 0], ["Sc", "4i", 0.2546, 0, 0.7681], ["Sc", "8j", 0.2435, 0.166, 0.2333], ["Se", "2d", 0, 0.5, 0.5], ["Se", "4h", 0, 0.1677, 0.5], ["S", "4g", 0, 0.3338, 0]], "relaxed_in": "r²SCAN", "starting_structure": "a calculated one from the Alexandria database"}, "values": {"mean_charges_e": {"Zn": -1.93, "Sc": 1.59, "Se": -1.47, "S": -1.61}, "mean_basin_volumes_Å3": {"Zn": 27.7, "Sc": 11.4, "Se": 28.9, "S": 25.6}}, "ground_state": {"method": "r²SCAN", "program": "our DFT code", "energy_above_hull_meV_per_atom": 45, "magnetic_order": "none"}, "run_times": {"this_property": ["Our DFT code, r²SCAN single point with Bader charges (12 atoms, 448 k-points): 15 s on 16 vCPUs (AMD EPYC)."]}}